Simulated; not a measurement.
{"formula": "NpNbO4", "space_group": "C2/c", "property": "relaxed structure and formation energy", "method": {"name": "r²SCAN+U (U = 1 eV on Np)", "program": "dft", "known_error": "On 18 oxides and halides of Np and Pu in our tests, each left out of the fit of its elements' energies, it missed measured formation enthalpies by 0.04 eV per atom on average, but, partly against estimated enthalpies, it put some halides 0.05 to 0.27 too low."}, "notes": ["A learned potential took the relaxation's first steps, and DFT finished it. No distortion of lower symmetry was looked for, except any that an order of spins or orbitals brings, so the crystal may be unstable against one.", "The values with spin–orbit coupling rest on a further run, with no atom moved and the spins started along c. All the others leave it out.", "The hull is built from a list of measured and predicted phases of these elements, in the same method. Most of those were relaxed by a learned potential and then loosely by DFT, which in a few left the potential's cell as it was.", "The energies of the metals with a U, and of O₂, F₂ and Cl₂, each have a shift that is fitted to measured formation enthalpies.", "A label such as O1 counts that element's sites, in the structure's order.", "The formation energy is relative to Np's fitted energy, bcc Nb and O₂'s fitted energy.", "Our list of phases has no other structure of this formula, so none was compared.", "The moments on neptunium are the spins alone, without the orbital moment, which opposes the spin and is usually as large or larger. The real moments on neptunium, and their order, may be quite different, or they may vanish.", "Neptunium has no stable isotope, so this crystal is radioactive.", "Its gap is called direct or indirect in the zone of the magnetic cell, which is twice as large as the crystal's primitive cell and folds its bands.", "The formation energy isn't corrected for spin–orbit coupling.", "In our tests on NpO₂ and PuO₂, the gap in r²SCAN+U was 0.9 to 1.4 eV too narrow (against the measured gaps in McCleskey et al., J. Appl. Phys. 113, 013515, 2013).", "With spin–orbit coupling a gap in r²SCAN+U is usually too narrow, so it needn't be nearer the real one than the gap without.", "r²SCAN+U can choose the wrong magnetic order, or give one to a crystal that really has none."], "caution": "Some of these results are doubtful; see the notes after them.", "values": {"formation_energy_eV_per_atom": -3.344, "energy_above_hull_meV_per_atom": 0, "band_gap_eV": 1.3, "gap_is_direct": false, "least_direct_gap_eV": 1.34, "density_g_per_cm3": 8.09, "volume_Å3_per_atom": 13.47, "magnetic_order": "antiferromagnetic", "kind_of_order_is_decided_in_this_method": true, "net_moment_μB_per_formula_unit": 0.0, "band_gap_with_spin_orbit_eV": 1.08, "dimensions_of_bonding": 3, "is_polar": false, "nearest_neighbours_Å": {"Nb–O": 1.86, "Np–O": 2.42}, "neighbours": {"Np": "8 O (2 at 2.42, 4 at 2.46 and 2 at 2.54 Å)", "Nb": "6 O (2 at 1.86, 2 at 1.92 and 2 at 2.47 Å)", "O1": "1 Nb at 1.86 Å and 2 Np at 2.42 and 2.46 Å", "O2": "2 Nb at 1.92 and 2.47 Å and 2 Np at 2.46 and 2.54 Å"}, "shortest_distances_of_other_pairs_Å": {"Nb–Nb": 3.49, "Np–Nb": 3.64, "Np–Np": 3.86}, "lowest_mixture_of_other_formulas": [{"formula": "NbO2", "space_group": "I4_1/a", "share_of_atoms": 0.5, "formation_energy_eV_per_atom": -2.891, "structure_is_from": "the Materials Project"}, {"formula": "NpO2", "space_group": "Fm-3m", "share_of_atoms": 0.5, "formation_energy_eV_per_atom": -3.662, "structure_is_from": "the Materials Project"}], "energy_above_that_mixture_meV_per_atom": -67}, "structure": {"cell": {"a": 7.256, "b": 11.372, "c": 5.171, "beta": 130.76}, "sites": [["Np", "4e", 0, 0.1313, 0.25], ["Nb", "4e", 0, 0.6028, 0.25], ["O", "8f", 0.1507, 0.2932, 0.6606], ["O", "8f", 0.2375, 0.4676, 0.1922]], "relaxed_in": "r²SCAN+U (U = 1 eV on Np)", "before_relaxation": {"source": "a calculated one, made by putting other elements into a structure from the Materials Project or the Crystallography Open Database and relaxing it with the learned potential PET-OMat", "space_group": "C2/c", "cell": {"a": 7.108, "b": 11.225, "c": 5.199, "beta": 130.31}, "sites": [["Np", "4e", 0, 0.1337, 0.25], ["Nb", "4e", 0, 0.5966, 0.25], ["O", "8f", 0.146, 0.2892, 0.6435], ["O", "8f", 0.2441, 0.4714, 0.2163]]}}, "notes_on_the_results": {"notes": ["Through its 8 O, Np shares edges with 4 Np and 4 Nb, and corners with 4 Nb. Through its 6 O, Nb shares edges with 4 Np and 2 Nb, and corners with 4 Np.", "Occupations of the f shells' natural orbitals, out of 1 for each spin, with U = 1 eV on Np: Np, majority 0.99 × 2, 0.97 × 2, 0.05, 0.03, 0.02 and minority 0.04, 0.03, 0.02 × 4, 0.01. These 5f orbitals are found without spin–orbit coupling, which would mix them, so the real states are combinations of them.", "The electrons with a U may settle in several states, and this is the lowest that a search found in this cell."]}, "run_times": {"relaxation_and_ground_state": ["r²SCAN+U single point, 12 runs (spin-polarised): from 20 s (12 atoms, 54 k-points, light settings) to 72 s (12 atoms, 60 k-points) on 4 vCPUs (Intel Xeon), summing to 6.2 min.", "r²SCAN+U single point, 8 runs (spin-polarised): from 7 s (24 atoms, 24 k-points, light settings) to 2.7 min (24 atoms, 112 k-points) on 16 vCPUs, summing to 4.9 min.", "r²SCAN+U search for the lowest filling of the orbitals, 2 runs (spin-polarised, light settings): 26 s (24 atoms, 8 k-points) and 32 s (12 atoms, 16 k-points) on 4 vCPUs (Intel Xeon).", "r²SCAN+U relaxation (12 atoms, 128 k-points, spin-polarised, 10 steps): 98 s on 16 vCPUs (AMD EPYC).", "r²SCAN+U single point with band energies, 4 runs (24 atoms, spin-polarised): from 30 s (18 k-points, bands at 15 k-points) to 1.9 min (112 k-points, bands at 95 k-points) on 16 vCPUs (Intel Xeon), summing to 5.2 min.", "r²SCAN+U+SOC single point with band energies, 2 runs (24 atoms, 18 k-points): 5.1 min (bands at 15 k-points) and 54 min (with a search for the band edges over many further k-points) on 16 vCPUs (Intel Xeon).", "Together these used 19 vCPU-hours."]}}